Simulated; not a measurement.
{"formula": "Sr3O(CO4)", "space_group": "I4/mcm", "property": "point defect", "of": {"defect": "Cl on O's site", "site": ["O", "16l", 0.1182, 0.6182, 0.3328]}, "method": {"name": "r²SCAN supercell at one k-point, searched from several starting structures in PBEsol, relaxed in VASP, given its energies by single points in our DFT code, corrected for its size, and set against HSE06's band edges", "program": "VASP 6.6.1 for the supercells' structures, with our DFT code for their energies, our DFT code for the band edges and the permittivity, and pydefect 0.10.1 for the correction", "known_error": "Twenty donors' levels were 0.15 eV from measured ones on average, but the seven deeper than 0.1 eV were 0.4 off and the worst 1.4; formation energies were 0.5 eV off for Schottky and Frenkel pairs, nearly all in halides, and a like calculation of neutral oxygen vacancies was 0.8 eV off. All those tests but the oxygen vacancies' had VASP's energies for the supercells, and not our DFT code's. The cells weren't relaxed again in our DFT code, which would usually change the energies only slightly. A capture's relaxation and emission peak are more sensitive to that."}, "notes": ["Charges from +1 to −1 were calculated, in a supercell of 72 atoms whose images lie 9.6 Å apart. There, at one mean-value k-point, away from Γ, VASP relaxed eleven defect structures with PBEsol, and then, with r²SCAN, the best at each charge that the defect held. A relaxation stops, often at its first step in the second functional, once it is predicted to gain under 4 meV more in the first or 8 meV in the second, and that gain is counted. One that runs out of steps may have up to 50 meV left. The size correction (after Kumagai and Oba) uses a static permittivity of 13.6 to 17.1 by axis. Of two sites it is on the one that is lowest at a charge of +1, by 0.71 eV in PBEsol. Its other charges were started only there, and on another site its levels may differ.", "The remaining notes are on the crystal's structure and ground state.", "The gap in r²SCAN is typically 20 to 30% too narrow, by our tests."], "caution": "Some of these results are doubtful; see the notes after them.", "structure": {"cell": {"a": 6.816, "c": 10.023}, "sites": [["Sr", "4a", 0, 0, 0.25], ["Sr", "8h", 0.1814, 0.6814, 0], ["C", "4b", 0, 0.5, 0.25], ["O", "4c", 0, 0, 0], ["O", "16l", 0.1182, 0.6182, 0.3328]], "relaxed_in": "r²SCAN", "starting_structure": "a guess, made by putting other elements into a known structure and scaling its cell"}, "values": {"host_band_gap_eV": 6.58, "stable_charges": [1, 0, -1], "transition_levels": [{"charges": "+1/0", "above_valence_band_eV": 4.54, "below_conduction_band_eV": 2.05}, {"charges": "0/-1", "above_valence_band_eV": 4.61, "below_conduction_band_eV": 1.97}], "formation_energy_with_fermi_level_at_valence_band_top_eV": {"+1": -1.12, "0": 3.42, "-1": 8.03}, "formation_energy_with_fermi_level_in_mid_gap_eV": 2.17, "growth_for_these_energies": {"favours_the_defect": "most", "chemical_potentials_from_elements_at_0_K_eV": {"Cl": -2.99, "O": -3.18}, "in_equilibrium_with": ["the phases into which the crystal would decompose, in its place", "elemental C", "solid SrO from the Materials Project", "solid SrCO₃ from the Materials Project", "solid Sr₄OCl₆ from the Materials Project"]}, "unpaired_electrons": {"+1": 0, "0": 1, "-1": 0}, "capture_of_a_carrier": {"charge_before": 0, "captures": "hole", "zero_phonon_line_eV": 4.54, "relaxation_energy_eV": null, "mean_phonon_energy_meV": null, "huang_rhys_factor": null, "classical_barrier_to_nonradiative_capture_eV": null, "emission_peak_if_radiative_eV": null, "emission_width_at_300_K_eV": null}}, "ground_state": {"method": "r²SCAN", "program": "our DFT code", "energy_above_hull_meV_per_atom": 71, "magnetic_order": "none"}, "notes_on_the_results": {"notes": ["Aligned by the mean electrostatic potential, HSE06's valence-band top lies 0.80 eV below r²SCAN's, and its conduction-band bottom 0.37 eV above r²SCAN's, whose gap is 5.41 eV with the supercell's settings. Unless it is said below, a deep level stays put while those edges move, so its depth changes by that edge's shift.", "The formation energies and levels are from single points in our DFT code with r²SCAN, at the same k-point, on the structures that VASP relaxed: the perfect cell's and the defect's at charges of +1, 0 and −1. The elements' energies are our DFT code's too, as the chemical potentials are. The structures, the spins, the orbitals that decide which states count and the relaxation that follows a capture are VASP's. So are r²SCAN's own gap and band edges above, and the energy by which the perfect crystal traps a carrier, which therefore compares only roughly with the energies here.", "At a charge of +1, it has 1 C at 2.50 Å, 6 Sr at 2.63 to 3.05 Å and 4 O at 2.80 to 2.86 Å, where O had 1 C at 1.41 Å, 3 O at 2.28 to 2.31 Å and 5 Sr at 2.56 to 2.85 Å, and lies 0.5 Å off the site, and one C atom has moved 0.8 Å away from the defect's site. At a charge of 0, with one unpaired electron and 52% of the atoms' spin on one C, it has 6 Sr at 2.63 to 3.08 Å, 1 C at 2.67 Å and 6 O at 2.77 to 3.18 Å, where O had 1 C at 1.41 Å, 5 O at 2.28 to 3.20 Å and 5 Sr at 2.56 to 2.85 Å, and lies 0.5 Å off the site, and one C atom has moved 0.9 Å away from the defect's site. At a charge of −1, it has 6 Sr at 2.59 to 3.15 Å, 6 O at 2.73 to 3.15 Å and 1 C at 2.83 Å, where O had 1 C at 1.41 Å, 5 O at 2.28 to 3.20 Å and 5 Sr at 2.56 to 2.85 Å, and lies 0.4 Å off the site, and one C atom has moved 1.0 Å away from the defect's site.", "These energies put the crystal 71 meV per atom above its competing phases of other formulas, so it is taken as level with them, which narrows the chemical potentials' range or fixes them.", "At a charge of 0 the defect can capture a hole from the valence-band top, which frees 4.54 eV. The energy that the atoms then give to phonons is too sensitive to the small forces that were left on the initial structure, so it isn't given, and nor is what follows from it. Any error in HSE06's gap passes into these energies. The hole is taken from its band's edge, though by this method it first traps itself in this crystal, by 0.57 eV, which would lower the zero-phonon line by as much.", "Cl₂ and O₂ are taken as no richer than at 1000 K and 1 bar, and all else is at 0 K. With the Fermi level less than 1.12 eV above the valence-band top its energy is below zero, so it would form until it had pushed the Fermi level back. No growth is in equilibrium with so unstable a crystal. Its own atoms' chemical potentials are on average 0.07 eV higher than those that are used, and one element's may be many times that, which would shift the formation energies, but not the levels. The supercell's shape and volume were held, and the strain around this Cl reaches its images, so the formation energies may be too high or too low.", "The charge 0 is stable by only 0.04 eV, which is within this method's error, so it may not be stable at all. Only the nearest neighbours are listed, so longer bonds may be left out. HSE06 often makes so wide a gap too narrow, by a few tenths of an eV or, in the widest, by over 2 eV, so levels may lie further from one edge or both than is given, and one just inside the true gap may be missed. The edges' error also passes into the formation energies of charged states, and of those with a shallow or localised carrier."]}, "run_times": {"this_property": ["Our DFT code, r²SCAN single point (18 atoms, 75 k-points): 6 s on 4 vCPUs (Intel Xeon).", "Our DFT code, HSE06 single point with band energies (18 atoms, 3×3×3 k-mesh, bands at 2 k-points): 27 s on 16 vCPUs (AMD EPYC).", "Our DFT code, r²SCAN single point with band energies (18 atoms, 75 k-points, bands at 4 k-points): 13 s on 4 vCPUs (Intel Xeon).", "Our DFT code, r²SCAN DFPT Γ-point phonons, permittivity and Born charges with their ground state (18 atoms, 75 k-points, further k-points of its own for the field's response): 41 s on 16 vCPUs (Intel Xeon).", "pydefect, finite-size charge corrections, 12 runs: 2 to 3 s each on 4 vCPUs (AMD EPYC), summing to 29 s.", "Our DFT code, r²SCAN single point, 4 runs (72 atoms, 1 k-point): from 40 s to 1.7 min (spin-polarised) on 4 vCPUs (Intel Xeon), summing to 4.8 min.", "Its runs, timed or not, include those on the perfect crystal, and any on an element, but not those behind its hull of competing phases."]}}